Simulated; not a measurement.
{"formula": "Na3LaNp2Se6", "space_group": "C2/m", "property": "magnetic ground state among collinear orders", "method": {"name": "r²SCAN+rVV10", "program": "dft", "known_error": "On compounds of Ce, Yb and the actinides in our tests, it told rightly whether a magnet has a net moment or is an antiferromagnet in 29 of 41, and gave moments to 30 of 43 that have no magnetic order."}, "notes": ["The moments are spins alone, and a site's is that within a sphere whose radius is about 0.4 of its atom's shortest bond.", "The values with spin–orbit coupling rest on a further run, with no atom moved and the spins started along c. All the others leave it out. A small change in an actinide's spin doesn't show that the coupling matters little.", "A partly filled 5f shell has several states in r²SCAN, and a calculation can end in one that is up to 0.1 eV per atom above the lowest, with another gap and another ranking of the magnetic orders.", "The moments on neptunium are the spins alone, without the orbital moment, which opposes the spin and is usually as large or larger. The real moments on neptunium, and their order, may be quite different, or they may vanish.", "r²SCAN puts the filled 5f levels of neptunium too high and the empty ones too low, so the real gap may be much wider than r²SCAN's.", "With spin–orbit coupling a gap in r²SCAN+rVV10 is usually too narrow, so it needn't be nearer the real one than the gap without."], "caution": "Some of these results are doubtful; see the notes after them.", "structure": {"cell": {"a": 7.411, "b": 12.836, "c": 7.264, "beta": 109.89}, "sites": [["Na", "2a", 0, 0, 0], ["Na", "4g", 0, 0.334, 0], ["La", "2d", 0, 0.5, 0.5], ["Np", "4h", 0, 0.1667, 0.5], ["Se", "4i", 0.2413, 0, 0.7401], ["Se", "8j", 0.2492, 0.3306, 0.7392]], "relaxed_in": "r²SCAN+rVV10", "starting_structure": "a calculated one from the Alexandria database"}, "values": {"magnetic_order": "ferromagnetic", "kind_of_order_is_decided_in_this_method": false, "net_moment_μB_per_formula_unit": 8.0, "magnetisation_T": 0.29, "site_moments_μB": {"La": 0.03, "Np": 3.72}, "with_spin_orbit": {"sizes_of_spin_moments_μB": {"Np": 3.6}, "net_spin_moment_μB_per_formula_unit": 7.76}, "without_it_on_the_same_k_points": {"sizes_of_spin_moments_μB": {"Np": 3.72}, "net_spin_moment_μB_per_formula_unit": 8.0}, "list_of_orders": [{"order": "spins opposed in 1/3 of the Np–Np pairs at 4.28 Å and 3/4 at 7.26 Å", "energy_meV_per_magnetic_atom": -0.2}, {"order": "spins opposed in 1/3 of the Np–Np pairs at 4.28 Å and none at 7.26 Å", "energy_meV_per_magnetic_atom": -0.2}, {"order": "parallel spins", "energy_meV_per_magnetic_atom": 0}, {"order": "spins opposed in none of the Np–Np pairs at 4.28 Å and all at 7.26 Å", "energy_meV_per_magnetic_atom": 0.1}, {"order": "spins opposed in all of the Np–Np pairs at 4.28 Å and half at 7.26 Å", "energy_meV_per_magnetic_atom": 4.0}]}, "ground_state": {"method": "r²SCAN+rVV10", "program": "dft", "energy_above_hull_meV_per_atom": 0}, "notes_on_the_results": {"notes": ["By their coarse meshes of k-points, the list's energies can be several meV off.", "The magnetic order is undecided, since the lowest states are too close to rank with confidence. One of them has opposed spins and no net moment, and the values are for another.", "This is the lowest state found from 12 collinear starts. The list's distances and energies, per Np, are from rougher runs with fewer k-points, on the structure relaxed from parallel spins. With the full k-points, and relaxed only where that promised a gain, the best other state (spins opposed in 1/3 of the pairs at 4.28 Å and none at 7.26 Å) lies 0.7 meV per Np higher. The gap depends on the order: in r²SCAN+rVV10 and on the same k-points, another state, with opposed spins and no net moment, has a gap that is 0.33 eV wider. In the rougher runs, an opposed order at +0.6 meV per Np has a gap in r²SCAN+rVV10 that is 0.40 eV wider than parallel spins'. The list leaves out further states, from +0.6 up."]}}